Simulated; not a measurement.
{"material": "monolayer PtTe₂ on TiN(100)", "family": "contacts to monolayer semiconductors", "design": {"channel": "1T-PtTe2", "contact": "TiN", "face": null}, "system": "monolayer PtTe₂ on TiN(100)", "channel": "PtTe₂", "contact": "TiN", "contact_structure": "rock salt", "contact_face": "(100)", "method": "One unstrained sheet on a slab of the contact, relaxed in r²SCAN+rVV10 by our DFT code, with 0.1 eV of Gaussian smearing, from a structure that the learned potential PET-MAD had chosen and relaxed. The free sheet's HSE06 band edges, with spin–orbit shifts from r²SCAN in VASP, are placed by the electrostatic potential at the sheet's innermost atoms. The values are the cells' weighted mean.", "check_against_measurements": {"summary": "Against published spectra of 18 monolayers on clean conductors (such as those of Bruix et al.), hole barriers were 0.20 eV off (root mean square, and 0.64 at worst), and the change from one channel to another 0.13 eV off, while three monolayer transistors' electron barriers (Xing et al. and Liu et al.) were 0.16 to 0.63 eV under the calculated ones. The change from one contact to another is much less sure: in those spectra it was 0.23 eV off, no better than predicting no change (0.20), and in devices, mostly of thicker flakes that were calculated as one sheet, it was 0.34 eV off against 0.42, a gain that rests on one laboratory's series, with only 5 of 14 large calculated changes measured at half their size or more. One more measured contact gave no result, as its relaxation didn't settle. A later comparison, with one spectrum each of MoSSe, WSSe, PtTe₂, phosphorene, arsenene and PbI₂ (such as that of Sakano et al.), was worse: their hole barriers were 0.38 eV off (0.73 for phosphorene), and a change of channel 0.41 eV, against 0.73 for predicting none. Beyond those, only the dichalcogenides of Mo and W, PtSe₂, InSe and GaSe were compared. The other properties, the metallic compounds and most of the other contacts weren't.", "properties": {"electron barrier": {"bar": "missed, with an error of 0.23 eV in a change of contact in spectra, against 0.20 for predicting no change, though it met the bar in devices and, over all the spectra, for a change of channel", "least_change_taken_as_resolved": "0.45 eV"}, "hole barrier": {"bar": "missed, with an error of 0.23 eV in a change of contact in spectra, against 0.20 for predicting no change, though it met the bar in devices and, over all the spectra, for a change of channel", "least_change_taken_as_resolved": "0.45 eV"}}, "failed": {"a barrier's change between two contacts, against spectra": "an error in a change of 0.23 eV, against a bar of 0.40 and 0.20 for predicting no change, though it beat that against devices"}}, "limits": "This is an ideal, clean and static contact to an undoped sheet, unlike a metal that is evaporated straight onto one. The free sheet's edges are moved rigidly, which leaves out the contact's screening of the gap and the mixing of their states. Barriers read from transistors can be far lower. Only pure Fe, Co and Ni have spin, and no charge density wave is looked for, though a contact's free top layer can relax into one. The sheet can shift one thin slab's work function by up to about 0.3 eV.", "definitions": "The electron barrier is the sheet's conduction edge less the Fermi level, and the hole barrier the Fermi level less its valence edge. The spacing is between the two facing planes of atoms. The work of separation parts the two without letting either relax.", "free_sheet": {"structure": "1T", "lattice_A": [3.959, 3.959], "ionisation_energy_eV": 4.578, "electron_affinity_eV": 3.926}, "values": {"electron_barrier_eV": 0.466, "hole_barrier_eV": 0.185, "work_function_of_slab_underside_eV": 2.865, "vacuum_level_change_on_adding_sheet_eV": 1.479, "rigid_work_of_separation_J_per_m2": 0.8, "spacing_between_outer_planes_A": 3.008}, "cells": [{"contact_thickness": "5 planes", "contact_strains": [0.0264, -0.0123], "area_A2": 135.71, "weight": 0.5, "values": {"electron_barrier_eV": 0.469, "hole_barrier_eV": 0.182, "work_function_of_slab_underside_eV": 2.856, "vacuum_level_change_on_adding_sheet_eV": 1.488, "rigid_work_of_separation_J_per_m2": 0.82, "spacing_between_outer_planes_A": 2.992}, "largest_force_eV_per_A": 0.034, "structure_from_learned_potential": {"cell_A": [[0.0, 6.856, 0.0], [-19.793, 0.0, 0.0], [0.0, 0.0, 28.489]], "symbols": ["Te", "Pt", "Te", "Te", "Pt", "Te", "Te", "Pt", "Te", "Te", "Pt", "Te", "Te", "Pt", "Te", "Te", "Pt", "Te", "Te", "Pt", "Te", "Te", "Pt", "Te", "Te", "Pt", "Te", "Te", "Pt", "Te", "Ti", "Ti", "Ti", "Ti", "Ti", "Ti", "Ti", "Ti", "Ti", "Ti", "Ti", "Ti", "Ti", "Ti", "Ti", "N", "N", "N", "N", "N", "N", "N", "N", "N", "N", "N", "N", "N", "N", "N", "Ti", "Ti", "Ti", "Ti", "Ti", "Ti", "Ti", "Ti", "Ti", "Ti", "Ti", "Ti", "Ti", "Ti", "Ti", "N", "N", "N", "N", "N", "N", "N", "N", "N", "N", "N", "N", "N", "N", "N", "Ti", "Ti", "Ti", "Ti", "Ti", "Ti", "Ti", "Ti", "Ti", "Ti", "Ti", "Ti", "Ti", "Ti", "Ti", "N", "N", "N", "N", "N", "N", "N", "N", "N", "N", "N", "N", "N", "N", "N", "Ti", "Ti", "Ti", "Ti", "Ti", "Ti", "Ti", "Ti", "Ti", "Ti", "Ti", "Ti", "Ti", "Ti", "Ti", "N", "N", "N", "N", "N", "N", "N", "N", "N", "N", "N", "N", "N", "N", "N", "Ti", "Ti", "Ti", "Ti", "Ti", "Ti", "Ti", "Ti", "Ti", "Ti", "Ti", "Ti", "Ti", "Ti", "Ti", "N", "N", "N", "N", "N", "N", "N", "N", "N", "N", "N", "N", "N", "N", "N"], "positions_A": [[-16.387, 0.5, 21.42], [-16.414, 2.795, 20.005], [-14.438, 1.737, 18.546], [-18.443, 3.885, 21.419], [-18.399, 6.21, 20.03], [-16.421, 5.091, 18.537], [-12.516, 0.474, 21.459], [-12.49, 2.772, 20.024], [-10.561, 1.551, 18.557], [-14.449, 3.975, 21.425], [-14.45, 6.219, 19.932], [-12.426, 5.006, 18.564], [-8.563, 0.45, 21.472], [-8.58, 2.701, 19.999], [-6.588, 1.522, 18.649], [-10.508, 3.872, 21.479], [-10.53, 6.158, 20.042], [-8.624, 5.032, 18.576], [-4.611, 0.361, 21.486], [-4.619, 2.682, 20.098], [-2.706, 1.582, 18.606], [-6.633, 3.827, 21.489], [-6.614, 6.113, 20.047], [-4.667, 4.897, 18.617], [-0.634, 0.476, 21.399], [-0.62, 2.748, 19.95], [1.471, 1.6, 18.568], [-2.582, 3.852, 21.431], [-2.621, 6.137, 20.012], [-0.585, 5.092, 18.607], [-2.637, 5.485, 15.405], [-1.322, 2.739, 15.407], [-0.003, -0.009, 15.405], [-5.263, 4.136, 15.446], [-3.944, 1.377, 15.43], [-9.214, 5.472, 15.465], [-7.904, 2.744, 15.41], [-6.587, 0.021, 15.417], [-11.884, 4.138, 15.45], [-10.554, 1.38, 15.486], [-15.852, 5.463, 15.471], [-14.519, 2.706, 15.453], [-13.2, -0.007, 15.409], [-18.479, 4.105, 15.404], [-17.174, 1.368, 15.44], [-19.158, 2.066, 15.502], [-17.835, 6.164, 15.524], [-16.506, 3.398, 15.532], [-1.962, 0.668, 15.51], [-0.661, 4.787, 15.478], [-5.914, 2.083, 15.508], [-4.604, 6.208, 15.519], [-3.285, 3.442, 15.52], [-8.56, 0.697, 15.529], [-7.227, 4.806, 15.523], [-12.534, 2.056, 15.529], [-11.207, 6.181, 15.532], [-9.888, 3.439, 15.536], [-15.189, 0.655, 15.521], [-13.872, 4.798, 15.524], [-1.979, 0.686, 13.398], [-0.66, 4.8, 13.398], [-19.133, 2.057, 13.398], [-4.618, 6.171, 13.398], [-3.299, 3.428, 13.398], [-8.577, 0.686, 13.398], [-7.257, 4.8, 13.398], [-5.938, 2.057, 13.398], [-11.216, 6.171, 13.398], [-9.896, 3.428, 13.398], [-15.175, 0.686, 13.398], [-13.855, 4.8, 13.398], [-12.536, 2.057, 13.398], [-17.814, 6.171, 13.398], [-16.494, 3.428, 13.398], [-18.473, 4.114, 13.408], [-17.154, 1.371, 13.408], [-15.834, 5.485, 13.408], [-1.32, 2.743, 13.408], [0.0, 0.0, 13.408], [-5.278, 4.114, 13.408], [-3.959, 1.371, 13.408], [-2.639, 5.485, 13.408], [-7.917, 2.743, 13.408], [-6.598, 0.0, 13.408], [-11.876, 4.114, 13.408], [-10.556, 1.371, 13.408], [-9.237, 5.485, 13.408], [-14.515, 2.743, 13.408], [-13.195, 0.0, 13.408], [-1.32, 2.743, 11.284], [0.0, 0.0, 11.284], [-18.473, 4.114, 11.284], [-3.959, 1.371, 11.284], [-2.639, 5.485, 11.284], [-7.917, 2.743, 11.284], [-6.598, 0.0, 11.284], [-5.278, 4.114, 11.284], [-10.556, 1.371, 11.284], [-9.237, 5.485, 11.284], [-14.515, 2.743, 11.284], [-13.195, 0.0, 11.284], [-11.876, 4.114, 11.284], [-17.154, 1.371, 11.284], [-15.834, 5.485, 11.284], [-17.814, 6.171, 11.282], [-16.494, 3.428, 11.282], [-15.175, 0.686, 11.282], [-0.66, 4.8, 11.282], [-19.133, 2.057, 11.282], [-4.618, 6.171, 11.282], [-3.299, 3.428, 11.282], [-1.979, 0.686, 11.282], [-7.257, 4.8, 11.282], [-5.938, 2.057, 11.282], [-11.216, 6.171, 11.282], [-9.896, 3.428, 11.282], [-8.577, 0.686, 11.282], [-13.855, 4.8, 11.282], [-12.536, 2.057, 11.282], [-0.66, 4.8, 9.175], [-19.133, 2.057, 9.175], [-17.814, 6.171, 9.175], [-3.299, 3.428, 9.175], [-1.979, 0.686, 9.175], [-7.257, 4.8, 9.175], [-5.938, 2.057, 9.175], [-4.618, 6.171, 9.175], [-9.896, 3.428, 9.175], [-8.577, 0.686, 9.175], [-13.855, 4.8, 9.175], [-12.536, 2.057, 9.175], [-11.216, 6.171, 9.175], [-16.494, 3.428, 9.175], [-15.175, 0.686, 9.175], [-17.154, 1.371, 9.165], [-15.834, 5.485, 9.165], [-14.515, 2.743, 9.165], [0.0, 0.0, 9.165], [-18.473, 4.114, 9.165], [-3.959, 1.371, 9.165], [-2.639, 5.485, 9.165], [-1.32, 2.743, 9.165], [-6.598, 0.0, 9.165], [-5.278, 4.114, 9.165], [-10.556, 1.371, 9.165], [-9.237, 5.485, 9.165], [-7.917, 2.743, 9.165], [-13.195, 0.0, 9.165], [-11.876, 4.114, 9.165], [0.0, 0.0, 7.179], [-18.473, 4.114, 7.179], [-17.154, 1.371, 7.179], [-2.639, 5.485, 7.179], [-1.32, 2.743, 7.179], [-6.598, 0.0, 7.179], [-5.278, 4.114, 7.179], [-3.959, 1.371, 7.179], [-9.237, 5.485, 7.179], [-7.917, 2.743, 7.179], [-13.195, 0.0, 7.179], [-11.876, 4.114, 7.179], [-10.556, 1.371, 7.179], [-15.834, 5.485, 7.179], [-14.515, 2.743, 7.179], [-16.494, 3.428, 7.0], [-15.175, 0.686, 7.0], [-13.855, 4.8, 7.0], [-19.133, 2.057, 7.0], [-17.814, 6.171, 7.0], [-3.299, 3.428, 7.0], [-1.979, 0.686, 7.0], [-0.66, 4.8, 7.0], [-5.938, 2.057, 7.0], [-4.618, 6.171, 7.0], [-9.896, 3.428, 7.0], [-8.577, 0.686, 7.0], [-7.257, 4.8, 7.0], [-12.536, 2.057, 7.0], [-11.216, 6.171, 7.0]]}, "structure_after_dft": {"cell_A": [[0.0, 6.856, 0.0], [-19.793, 0.0, 0.0], [0.0, 0.0, 28.489]], "symbols": ["Te", "Pt", "Te", "Te", "Pt", "Te", "Te", "Pt", "Te", "Te", "Pt", "Te", "Te", "Pt", "Te", "Te", "Pt", "Te", "Te", "Pt", "Te", "Te", "Pt", "Te", "Te", "Pt", "Te", "Te", "Pt", "Te", "Ti", "Ti", "Ti", "Ti", "Ti", "Ti", "Ti", "Ti", "Ti", "Ti", "Ti", "Ti", "Ti", "Ti", "Ti", "N", "N", "N", "N", "N", "N", "N", "N", "N", "N", "N", "N", "N", "N", "N", "Ti", "Ti", "Ti", "Ti", "Ti", "Ti", "Ti", "Ti", "Ti", "Ti", "Ti", "Ti", "Ti", "Ti", "Ti", "N", "N", "N", "N", "N", "N", "N", "N", "N", "N", "N", "N", "N", "N", "N", "Ti", "Ti", "Ti", "Ti", "Ti", "Ti", "Ti", "Ti", "Ti", "Ti", "Ti", "Ti", "Ti", "Ti", "Ti", "N", "N", "N", "N", "N", "N", "N", "N", "N", "N", "N", "N", "N", "N", "N", "Ti", "Ti", "Ti", "Ti", "Ti", "Ti", "Ti", "Ti", "Ti", "Ti", "Ti", "Ti", "Ti", "Ti", "Ti", "N", "N", "N", "N", "N", "N", "N", "N", "N", "N", "N", "N", "N", "N", "N", "Ti", "Ti", "Ti", "Ti", "Ti", "Ti", "Ti", "Ti", "Ti", "Ti", "Ti", "Ti", "Ti", "Ti", "Ti", "N", "N", "N", "N", "N", "N", "N", "N", "N", "N", "N", "N", "N", "N", "N"], "positions_A": [[-16.412, 0.506, 21.335], [-16.416, 2.79, 19.931], [-14.441, 1.709, 18.5], [-18.469, 3.881, 21.293], [-18.389, 6.215, 19.919], [-16.428, 5.068, 18.491], [-12.522, 0.455, 21.382], [-12.498, 2.757, 19.959], [-10.583, 1.546, 18.526], [-14.45, 3.959, 21.35], [-14.464, 6.203, 19.882], [-12.442, 5.001, 18.507], [-8.547, 0.447, 21.35], [-8.586, 2.696, 19.897], [-6.597, 1.524, 18.521], [-10.517, 3.871, 21.386], [-10.536, 6.153, 19.963], [-8.634, 5.019, 18.517], [-4.597, 0.367, 21.306], [-4.617, 2.686, 19.926], [-2.73, 1.577, 18.424], [-6.611, 3.817, 21.343], [-6.615, 6.11, 19.914], [-4.688, 4.903, 18.474], [-0.638, 0.493, 21.22], [-0.614, 2.76, 19.767], [1.493, 1.606, 18.454], [-2.571, 3.866, 21.22], [-2.615, 6.146, 19.818], [-0.529, 5.127, 18.45], [-2.638, 5.487, 15.432], [-1.321, 2.737, 15.438], [-0.005, -0.022, 15.448], [-5.265, 4.136, 15.484], [-3.937, 1.379, 15.473], [-9.217, 5.474, 15.492], [-7.904, 2.743, 15.441], [-6.589, 0.029, 15.454], [-11.889, 4.142, 15.486], [-10.56, 1.379, 15.505], [-15.857, 5.466, 15.494], [-14.521, 2.708, 15.488], [-13.201, -0.003, 15.442], [-18.477, 4.11, 15.44], [-17.183, 1.368, 15.485], [-19.165, 2.061, 15.502], [-17.838, 6.159, 15.528], [-16.506, 3.402, 15.531], [-1.966, 0.658, 15.509], [-0.671, 4.776, 15.477], [-5.915, 2.085, 15.507], [-4.609, 6.202, 15.519], [-3.291, 3.437, 15.526], [-8.561, 0.698, 15.544], [-7.234, 4.808, 15.528], [-12.536, 2.061, 15.536], [-11.207, 6.182, 15.537], [-9.886, 3.437, 15.54], [-15.188, 0.661, 15.526], [-13.869, 4.8, 15.528], [-1.979, 0.686, 13.427], [-0.66, 4.8, 13.427], [-19.133, 2.057, 13.427], [-4.618, 6.171, 13.427], [-3.299, 3.428, 13.427], [-8.577, 0.686, 13.427], [-7.257, 4.8, 13.427], [-5.938, 2.057, 13.427], [-11.216, 6.171, 13.427], [-9.896, 3.428, 13.427], [-15.175, 0.686, 13.427], [-13.855, 4.8, 13.427], [-12.536, 2.057, 13.427], [-17.814, 6.171, 13.427], [-16.494, 3.428, 13.427], [-18.473, 4.114, 13.432], [-17.154, 1.371, 13.432], [-15.834, 5.485, 13.432], [-1.32, 2.743, 13.432], [0.0, 0.0, 13.432], [-5.278, 4.114, 13.432], [-3.959, 1.371, 13.432], [-2.639, 5.485, 13.432], [-7.917, 2.743, 13.432], [-6.598, 0.0, 13.432], [-11.876, 4.114, 13.432], [-10.556, 1.371, 13.432], [-9.237, 5.485, 13.432], [-14.515, 2.743, 13.432], [-13.195, 0.0, 13.432], [-1.32, 2.743, 11.306], [0.0, 0.0, 11.306], [-18.473, 4.114, 11.306], [-3.959, 1.371, 11.306], [-2.639, 5.485, 11.306], [-7.917, 2.743, 11.306], [-6.598, 0.0, 11.306], [-5.278, 4.114, 11.306], [-10.556, 1.371, 11.306], [-9.237, 5.485, 11.306], [-14.515, 2.743, 11.306], [-13.195, 0.0, 11.306], [-11.876, 4.114, 11.306], [-17.154, 1.371, 11.306], [-15.834, 5.485, 11.306], [-17.814, 6.171, 11.314], [-16.494, 3.428, 11.314], [-15.175, 0.686, 11.314], [-0.66, 4.8, 11.314], [-19.133, 2.057, 11.314], [-4.618, 6.171, 11.314], [-3.299, 3.428, 11.314], [-1.979, 0.686, 11.314], [-7.257, 4.8, 11.314], [-5.938, 2.057, 11.314], [-11.216, 6.171, 11.314], [-9.896, 3.428, 11.314], [-8.577, 0.686, 11.314], [-13.855, 4.8, 11.314], [-12.536, 2.057, 11.314], [-0.66, 4.8, 9.209], [-19.133, 2.057, 9.209], [-17.814, 6.171, 9.209], [-3.299, 3.428, 9.209], [-1.979, 0.686, 9.209], [-7.257, 4.8, 9.209], [-5.938, 2.057, 9.209], [-4.618, 6.171, 9.209], [-9.896, 3.428, 9.209], [-8.577, 0.686, 9.209], [-13.855, 4.8, 9.209], [-12.536, 2.057, 9.209], [-11.216, 6.171, 9.209], [-16.494, 3.428, 9.209], [-15.175, 0.686, 9.209], [-17.154, 1.371, 9.2], [-15.834, 5.485, 9.2], [-14.515, 2.743, 9.2], [0.0, 0.0, 9.2], [-18.473, 4.114, 9.2], [-3.959, 1.371, 9.2], [-2.639, 5.485, 9.2], [-1.32, 2.743, 9.2], [-6.598, 0.0, 9.2], [-5.278, 4.114, 9.2], [-10.556, 1.371, 9.2], [-9.237, 5.485, 9.2], [-7.917, 2.743, 9.2], [-13.195, 0.0, 9.2], [-11.876, 4.114, 9.2], [0.0, 0.0, 7.21], [-18.473, 4.114, 7.21], [-17.154, 1.371, 7.21], [-2.639, 5.485, 7.21], [-1.32, 2.743, 7.21], [-6.598, 0.0, 7.21], [-5.278, 4.114, 7.21], [-3.959, 1.371, 7.21], [-9.237, 5.485, 7.21], [-7.917, 2.743, 7.21], [-13.195, 0.0, 7.21], [-11.876, 4.114, 7.21], [-10.556, 1.371, 7.21], [-15.834, 5.485, 7.21], [-14.515, 2.743, 7.21], [-16.494, 3.428, 7.047], [-15.175, 0.686, 7.047], [-13.855, 4.8, 7.047], [-19.133, 2.057, 7.047], [-17.814, 6.171, 7.047], [-3.299, 3.428, 7.047], [-1.979, 0.686, 7.047], [-0.66, 4.8, 7.047], [-5.938, 2.057, 7.047], [-4.618, 6.171, 7.047], [-9.896, 3.428, 7.047], [-8.577, 0.686, 7.047], [-7.257, 4.8, 7.047], [-12.536, 2.057, 7.047], [-11.216, 6.171, 7.047]]}}, {"contact_thickness": "6 planes", "contact_strains": [0.0264, -0.0123], "area_A2": 135.71, "weight": 0.5, "values": {"electron_barrier_eV": 0.464, "hole_barrier_eV": 0.187, "work_function_of_slab_underside_eV": 2.874, "vacuum_level_change_on_adding_sheet_eV": 1.469, "rigid_work_of_separation_J_per_m2": 0.78, "spacing_between_outer_planes_A": 3.025}, "largest_force_eV_per_A": 0.036, "structure_from_learned_potential": {"cell_A": [[0.0, 6.856, 0.0], [-19.793, 0.0, 0.0], [0.0, 0.0, 30.618]], "symbols": ["Te", "Pt", "Te", "Te", "Pt", "Te", "Te", "Pt", "Te", "Te", "Pt", "Te", "Te", "Pt", "Te", "Te", "Pt", "Te", "Te", "Pt", "Te", "Te", "Pt", "Te", "Te", "Pt", "Te", "Te", "Pt", "Te", "Ti", "Ti", "Ti", "Ti", "Ti", "Ti", "Ti", "Ti", "Ti", "Ti", "Ti", "Ti", "Ti", "Ti", "Ti", "N", "N", "N", "N", "N", "N", "N", "N", "N", "N", "N", "N", "N", "N", "N", "Ti", "Ti", "Ti", "Ti", "Ti", "Ti", "Ti", "Ti", "Ti", "Ti", "Ti", "Ti", "Ti", "Ti", "Ti", "N", "N", "N", "N", "N", "N", "N", "N", "N", "N", "N", "N", "N", "N", "N", "Ti", "Ti", "Ti", "Ti", "Ti", "Ti", "Ti", "Ti", "Ti", "Ti", "Ti", "Ti", "Ti", "Ti", "Ti", "N", "N", "N", "N", "N", "N", "N", "N", "N", "N", "N", "N", "N", "N", "N", "Ti", "Ti", "Ti", "Ti", "Ti", "Ti", "Ti", "Ti", "Ti", "Ti", "Ti", "Ti", "Ti", "Ti", "Ti", "N", "N", "N", "N", "N", "N", "N", "N", "N", "N", "N", "N", "N", "N", "N", "Ti", "Ti", "Ti", "Ti", "Ti", "Ti", "Ti", "Ti", "Ti", "Ti", "Ti", "Ti", "Ti", "Ti", "Ti", "N", "N", "N", "N", "N", "N", "N", "N", "N", "N", "N", "N", "N", "N", "N", "Ti", "Ti", "Ti", "Ti", "Ti", "Ti", "Ti", "Ti", "Ti", "Ti", "Ti", "Ti", "Ti", "Ti", "Ti", "N", "N", "N", "N", "N", "N", "N", "N", "N", "N", "N", "N", "N", "N", "N"], "positions_A": [[-16.382, 0.495, 23.55], [-16.409, 2.79, 22.135], [-14.434, 1.73, 20.674], [-18.436, 3.88, 23.55], [-18.394, 6.203, 22.16], [-16.416, 5.086, 20.667], [-12.509, 0.469, 23.586], [-12.486, 2.765, 22.15], [-10.557, 1.544, 20.684], [-14.443, 3.97, 23.554], [-14.446, 6.214, 22.063], [-12.424, 5.0, 20.69], [-8.56, 0.438, 23.6], [-8.575, 2.69, 22.128], [-6.583, 1.508, 20.778], [-10.504, 3.864, 23.605], [-10.525, 6.15, 22.167], [-8.618, 5.02, 20.705], [-4.607, 0.35, 23.615], [-4.614, 2.67, 22.226], [-2.696, 1.574, 20.736], [-6.628, 3.813, 23.618], [-6.61, 6.101, 22.178], [-4.662, 4.888, 20.746], [-0.63, 0.467, 23.53], [-0.614, 2.741, 22.084], [1.475, 1.595, 20.7], [-2.58, 3.842, 23.561], [-2.615, 6.128, 22.141], [-0.578, 5.082, 20.738], [-2.636, 5.486, 17.527], [-1.322, 2.74, 17.529], [-0.003, -0.008, 17.527], [-5.263, 4.136, 17.568], [-3.944, 1.377, 17.551], [-9.214, 5.472, 17.585], [-7.904, 2.745, 17.532], [-6.587, 0.022, 17.539], [-11.885, 4.138, 17.571], [-10.554, 1.38, 17.607], [-15.852, 5.464, 17.592], [-14.519, 2.706, 17.573], [-13.2, -0.006, 17.531], [-18.48, 4.106, 17.526], [-17.175, 1.369, 17.561], [-19.158, 2.067, 17.628], [-17.834, 6.164, 17.649], [-16.506, 3.398, 17.657], [-1.962, 0.668, 17.636], [-0.662, 4.788, 17.604], [-5.914, 2.084, 17.634], [-4.604, 6.209, 17.645], [-3.285, 3.442, 17.646], [-8.56, 0.697, 17.654], [-7.228, 4.806, 17.649], [-12.534, 2.056, 17.654], [-11.207, 6.181, 17.657], [-9.887, 3.44, 17.661], [-15.189, 0.656, 17.646], [-13.872, 4.798, 17.649], [-1.979, 0.686, 15.517], [-0.66, 4.8, 15.517], [-19.133, 2.057, 15.517], [-4.618, 6.171, 15.517], [-3.299, 3.428, 15.517], [-8.577, 0.686, 15.517], [-7.257, 4.8, 15.517], [-5.938, 2.057, 15.517], [-11.216, 6.171, 15.517], [-9.896, 3.428, 15.517], [-15.175, 0.686, 15.517], [-13.855, 4.8, 15.517], [-12.536, 2.057, 15.517], [-17.814, 6.171, 15.517], [-16.494, 3.428, 15.517], [-18.473, 4.114, 15.538], [-17.154, 1.371, 15.538], [-15.834, 5.485, 15.538], [-1.32, 2.743, 15.538], [0.0, 0.0, 15.538], [-5.278, 4.114, 15.538], [-3.959, 1.371, 15.538], [-2.639, 5.485, 15.538], [-7.917, 2.743, 15.538], [-6.598, 0.0, 15.538], [-11.876, 4.114, 15.538], [-10.556, 1.371, 15.538], [-9.237, 5.485, 15.538], [-14.515, 2.743, 15.538], [-13.195, 0.0, 15.538], [-1.32, 2.743, 13.437], [0.0, 0.0, 13.437], [-18.473, 4.114, 13.437], [-3.959, 1.371, 13.437], [-2.639, 5.485, 13.437], [-7.917, 2.743, 13.437], [-6.598, 0.0, 13.437], [-5.278, 4.114, 13.437], [-10.556, 1.371, 13.437], [-9.237, 5.485, 13.437], [-14.515, 2.743, 13.437], [-13.195, 0.0, 13.437], [-11.876, 4.114, 13.437], [-17.154, 1.371, 13.437], [-15.834, 5.485, 13.437], [-17.814, 6.171, 13.382], [-16.494, 3.428, 13.382], [-15.175, 0.686, 13.382], [-0.66, 4.8, 13.382], [-19.133, 2.057, 13.382], [-4.618, 6.171, 13.382], [-3.299, 3.428, 13.382], [-1.979, 0.686, 13.382], [-7.257, 4.8, 13.382], [-5.938, 2.057, 13.382], [-11.216, 6.171, 13.382], [-9.896, 3.428, 13.382], [-8.577, 0.686, 13.382], [-13.855, 4.8, 13.382], [-12.536, 2.057, 13.382], [-0.66, 4.8, 11.258], [-19.133, 2.057, 11.258], [-17.814, 6.171, 11.258], [-3.299, 3.428, 11.258], [-1.979, 0.686, 11.258], [-7.257, 4.8, 11.258], [-5.938, 2.057, 11.258], [-4.618, 6.171, 11.258], [-9.896, 3.428, 11.258], [-8.577, 0.686, 11.258], [-13.855, 4.8, 11.258], [-12.536, 2.057, 11.258], [-11.216, 6.171, 11.258], [-16.494, 3.428, 11.258], [-15.175, 0.686, 11.258], [-17.154, 1.371, 11.306], [-15.834, 5.485, 11.306], [-14.515, 2.743, 11.306], [0.0, 0.0, 11.306], [-18.473, 4.114, 11.306], [-3.959, 1.371, 11.306], [-2.639, 5.485, 11.306], [-1.32, 2.743, 11.306], [-6.598, 0.0, 11.306], [-5.278, 4.114, 11.306], [-10.556, 1.371, 11.306], [-9.237, 5.485, 11.306], [-7.917, 2.743, 11.306], [-13.195, 0.0, 11.306], [-11.876, 4.114, 11.306], [0.0, 0.0, 9.18], [-18.473, 4.114, 9.18], [-17.154, 1.371, 9.18], [-2.639, 5.485, 9.18], [-1.32, 2.743, 9.18], [-6.598, 0.0, 9.18], [-5.278, 4.114, 9.18], [-3.959, 1.371, 9.18], [-9.237, 5.485, 9.18], [-7.917, 2.743, 9.18], [-13.195, 0.0, 9.18], [-11.876, 4.114, 9.18], [-10.556, 1.371, 9.18], [-15.834, 5.485, 9.18], [-14.515, 2.743, 9.18], [-16.494, 3.428, 9.16], [-15.175, 0.686, 9.16], [-13.855, 4.8, 9.16], [-19.133, 2.057, 9.16], [-17.814, 6.171, 9.16], [-3.299, 3.428, 9.16], [-1.979, 0.686, 9.16], [-0.66, 4.8, 9.16], [-5.938, 2.057, 9.16], [-4.618, 6.171, 9.16], [-9.896, 3.428, 9.16], [-8.577, 0.686, 9.16], [-7.257, 4.8, 9.16], [-12.536, 2.057, 9.16], [-11.216, 6.171, 9.16], [-19.133, 2.057, 7.18], [-17.814, 6.171, 7.18], [-16.494, 3.428, 7.18], [-1.979, 0.686, 7.18], [-0.66, 4.8, 7.18], [-5.938, 2.057, 7.18], [-4.618, 6.171, 7.18], [-3.299, 3.428, 7.18], [-8.577, 0.686, 7.18], [-7.257, 4.8, 7.18], [-12.536, 2.057, 7.18], [-11.216, 6.171, 7.18], [-9.896, 3.428, 7.18], [-15.175, 0.686, 7.18], [-13.855, 4.8, 7.18], [-15.834, 5.485, 7.0], [-14.515, 2.743, 7.0], [-13.195, 0.0, 7.0], [-18.473, 4.114, 7.0], [-17.154, 1.371, 7.0], [-2.639, 5.485, 7.0], [-1.32, 2.743, 7.0], [0.0, 0.0, 7.0], [-5.278, 4.114, 7.0], [-3.959, 1.371, 7.0], [-9.237, 5.485, 7.0], [-7.917, 2.743, 7.0], [-6.598, 0.0, 7.0], [-11.876, 4.114, 7.0], [-10.556, 1.371, 7.0]]}, "structure_after_dft": {"cell_A": [[0.0, 6.856, 0.0], [-19.793, 0.0, 0.0], [0.0, 0.0, 30.618]], "symbols": ["Te", "Pt", "Te", "Te", "Pt", "Te", "Te", "Pt", "Te", "Te", "Pt", "Te", "Te", "Pt", "Te", "Te", "Pt", "Te", "Te", "Pt", "Te", "Te", "Pt", "Te", "Te", "Pt", "Te", "Te", "Pt", "Te", "Ti", "Ti", "Ti", "Ti", "Ti", "Ti", "Ti", "Ti", "Ti", "Ti", "Ti", "Ti", "Ti", "Ti", "Ti", "N", "N", "N", "N", "N", "N", "N", "N", "N", "N", "N", "N", "N", "N", "N", "Ti", "Ti", "Ti", "Ti", "Ti", "Ti", "Ti", "Ti", "Ti", "Ti", "Ti", "Ti", "Ti", "Ti", "Ti", "N", "N", "N", "N", "N", "N", "N", "N", "N", "N", "N", "N", "N", "N", "N", "Ti", "Ti", "Ti", "Ti", "Ti", "Ti", "Ti", "Ti", "Ti", "Ti", "Ti", "Ti", "Ti", "Ti", "Ti", "N", "N", "N", "N", "N", "N", "N", "N", "N", "N", "N", "N", "N", "N", "N", "Ti", "Ti", "Ti", "Ti", "Ti", "Ti", "Ti", "Ti", "Ti", "Ti", "Ti", "Ti", "Ti", "Ti", "Ti", "N", "N", "N", "N", "N", "N", "N", "N", "N", "N", "N", "N", "N", "N", "N", "Ti", "Ti", "Ti", "Ti", "Ti", "Ti", "Ti", "Ti", "Ti", "Ti", "Ti", "Ti", "Ti", "Ti", "Ti", "N", "N", "N", "N", "N", "N", "N", "N", "N", "N", "N", "N", "N", "N", "N", "Ti", "Ti", "Ti", "Ti", "Ti", "Ti", "Ti", "Ti", "Ti", "Ti", "Ti", "Ti", "Ti", "Ti", "Ti", "N", "N", "N", "N", "N", "N", "N", "N", "N", "N", "N", "N", "N", "N", "N"], "positions_A": [[-16.405, 0.492, 23.46], [-16.412, 2.775, 22.052], [-14.436, 1.695, 20.621], [-18.454, 3.869, 23.424], [-18.386, 6.199, 22.049], [-16.427, 5.055, 20.616], [-12.512, 0.452, 23.497], [-12.491, 2.751, 22.073], [-10.574, 1.543, 20.641], [-14.443, 3.942, 23.47], [-14.459, 6.193, 22.007], [-12.442, 5.0, 20.627], [-8.54, 0.439, 23.467], [-8.578, 2.691, 22.017], [-6.591, 1.52, 20.641], [-10.51, 3.868, 23.5], [-10.529, 6.147, 22.078], [-8.623, 5.012, 20.633], [-4.592, 0.362, 23.429], [-4.61, 2.679, 22.047], [-2.713, 1.568, 20.557], [-6.603, 3.812, 23.463], [-6.606, 6.105, 22.034], [-4.678, 4.899, 20.596], [-0.633, 0.475, 23.359], [-0.611, 2.746, 21.913], [1.484, 1.591, 20.588], [-2.575, 3.855, 23.355], [-2.609, 6.135, 21.951], [-0.528, 5.103, 20.589], [-2.637, 5.486, 17.522], [-1.321, 2.739, 17.525], [-0.005, -0.017, 17.536], [-5.266, 4.135, 17.569], [-3.94, 1.379, 17.558], [-9.22, 5.477, 17.575], [-7.905, 2.743, 17.53], [-6.587, 0.026, 17.541], [-11.885, 4.137, 17.569], [-10.56, 1.378, 17.589], [-15.855, 5.466, 17.576], [-14.52, 2.715, 17.57], [-13.2, -0.003, 17.533], [-18.477, 4.11, 17.53], [-17.179, 1.366, 17.566], [-19.162, 2.062, 17.6], [-17.836, 6.16, 17.626], [-16.505, 3.403, 17.628], [-1.965, 0.661, 17.606], [-0.67, 4.779, 17.576], [-5.916, 2.083, 17.604], [-4.61, 6.201, 17.617], [-3.29, 3.437, 17.625], [-8.564, 0.696, 17.639], [-7.234, 4.807, 17.623], [-12.537, 2.06, 17.633], [-11.208, 6.18, 17.632], [-9.888, 3.435, 17.636], [-15.189, 0.66, 17.621], [-13.87, 4.797, 17.624], [-1.979, 0.686, 15.512], [-0.66, 4.8, 15.512], [-19.133, 2.057, 15.512], [-4.618, 6.171, 15.512], [-3.299, 3.428, 15.512], [-8.577, 0.686, 15.512], [-7.257, 4.8, 15.512], [-5.938, 2.057, 15.512], [-11.216, 6.171, 15.512], [-9.896, 3.428, 15.512], [-15.175, 0.686, 15.512], [-13.855, 4.8, 15.512], [-12.536, 2.057, 15.512], [-17.814, 6.171, 15.512], [-16.494, 3.428, 15.512], [-18.473, 4.114, 15.545], [-17.154, 1.371, 15.545], [-15.834, 5.485, 15.545], [-1.32, 2.743, 15.545], [0.0, 0.0, 15.545], [-5.278, 4.114, 15.545], [-3.959, 1.371, 15.545], [-2.639, 5.485, 15.545], [-7.917, 2.743, 15.545], [-6.598, 0.0, 15.545], [-11.876, 4.114, 15.545], [-10.556, 1.371, 15.545], [-9.237, 5.485, 15.545], [-14.515, 2.743, 15.545], [-13.195, 0.0, 15.545], [-1.32, 2.743, 13.439], [0.0, 0.0, 13.439], [-18.473, 4.114, 13.439], [-3.959, 1.371, 13.439], [-2.639, 5.485, 13.439], [-7.917, 2.743, 13.439], [-6.598, 0.0, 13.439], [-5.278, 4.114, 13.439], [-10.556, 1.371, 13.439], [-9.237, 5.485, 13.439], [-14.515, 2.743, 13.439], [-13.195, 0.0, 13.439], [-11.876, 4.114, 13.439], [-17.154, 1.371, 13.439], [-15.834, 5.485, 13.439], [-17.814, 6.171, 13.395], [-16.494, 3.428, 13.395], [-15.175, 0.686, 13.395], [-0.66, 4.8, 13.395], [-19.133, 2.057, 13.395], [-4.618, 6.171, 13.395], [-3.299, 3.428, 13.395], [-1.979, 0.686, 13.395], [-7.257, 4.8, 13.395], [-5.938, 2.057, 13.395], [-11.216, 6.171, 13.395], [-9.896, 3.428, 13.395], [-8.577, 0.686, 13.395], [-13.855, 4.8, 13.395], [-12.536, 2.057, 13.395], [-0.66, 4.8, 11.288], [-19.133, 2.057, 11.288], [-17.814, 6.171, 11.288], [-3.299, 3.428, 11.288], [-1.979, 0.686, 11.288], [-7.257, 4.8, 11.288], [-5.938, 2.057, 11.288], [-4.618, 6.171, 11.288], [-9.896, 3.428, 11.288], [-8.577, 0.686, 11.288], [-13.855, 4.8, 11.288], [-12.536, 2.057, 11.288], [-11.216, 6.171, 11.288], [-16.494, 3.428, 11.288], [-15.175, 0.686, 11.288], [-17.154, 1.371, 11.335], [-15.834, 5.485, 11.335], [-14.515, 2.743, 11.335], [0.0, 0.0, 11.335], [-18.473, 4.114, 11.335], [-3.959, 1.371, 11.335], [-2.639, 5.485, 11.335], [-1.32, 2.743, 11.335], [-6.598, 0.0, 11.335], [-5.278, 4.114, 11.335], [-10.556, 1.371, 11.335], [-9.237, 5.485, 11.335], [-7.917, 2.743, 11.335], [-13.195, 0.0, 11.335], [-11.876, 4.114, 11.335], [0.0, 0.0, 9.228], [-18.473, 4.114, 9.228], [-17.154, 1.371, 9.228], [-2.639, 5.485, 9.228], [-1.32, 2.743, 9.228], [-6.598, 0.0, 9.228], [-5.278, 4.114, 9.228], [-3.959, 1.371, 9.228], [-9.237, 5.485, 9.228], [-7.917, 2.743, 9.228], [-13.195, 0.0, 9.228], [-11.876, 4.114, 9.228], [-10.556, 1.371, 9.228], [-15.834, 5.485, 9.228], [-14.515, 2.743, 9.228], [-16.494, 3.428, 9.191], [-15.175, 0.686, 9.191], [-13.855, 4.8, 9.191], [-19.133, 2.057, 9.191], [-17.814, 6.171, 9.191], [-3.299, 3.428, 9.191], [-1.979, 0.686, 9.191], [-0.66, 4.8, 9.191], [-5.938, 2.057, 9.191], [-4.618, 6.171, 9.191], [-9.896, 3.428, 9.191], [-8.577, 0.686, 9.191], [-7.257, 4.8, 9.191], [-12.536, 2.057, 9.191], [-11.216, 6.171, 9.191], [-19.133, 2.057, 7.221], [-17.814, 6.171, 7.221], [-16.494, 3.428, 7.221], [-1.979, 0.686, 7.221], [-0.66, 4.8, 7.221], [-5.938, 2.057, 7.221], [-4.618, 6.171, 7.221], [-3.299, 3.428, 7.221], [-8.577, 0.686, 7.221], [-7.257, 4.8, 7.221], [-12.536, 2.057, 7.221], [-11.216, 6.171, 7.221], [-9.896, 3.428, 7.221], [-15.175, 0.686, 7.221], [-13.855, 4.8, 7.221], [-15.834, 5.485, 7.055], [-14.515, 2.743, 7.055], [-13.195, 0.0, 7.055], [-18.473, 4.114, 7.055], [-17.154, 1.371, 7.055], [-2.639, 5.485, 7.055], [-1.32, 2.743, 7.055], [0.0, 0.0, 7.055], [-5.278, 4.114, 7.055], [-3.959, 1.371, 7.055], [-9.237, 5.485, 7.055], [-7.917, 2.743, 7.055], [-6.598, 0.0, 7.055], [-11.876, 4.114, 7.055], [-10.556, 1.371, 7.055]]}}], "run_times": ["starting structure from the learned potential PET-MAD, 2 runs (180 to 210 atoms): 91 to 98 s each on 16 vCPUs (AMD EPYC).", "r²SCAN+rVV10 relaxation in our DFT code, 2 runs (180 to 210 atoms): 624 to 670 s each on 60 vCPUs (AMD EPYC).", "r²SCAN+rVV10 single point in our DFT code, 2 runs (180 to 210 atoms): 290 to 469 s each on 60 vCPUs (AMD EPYC, Intel Xeon).", "r²SCAN+rVV10 single points on the whole and its two parts in our DFT code, 2 runs (180 to 210 atoms): 437 to 787 s each on 60 vCPUs (AMD EPYC)."]}